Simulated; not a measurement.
{"subject": "Diffusion of one Cr adatom on bare TaC(100)", "series": ["Adatoms on bare TaC(100), in which the adatom changes", "Cr adatoms on bare faces of compounds and semiconductors, in which the substrate changes"], "substrate": "The cell has Ta₃₆C₃₆ and one adatom, in 9.45 × 9.45 Å at 90°, and is 22.2 Å high. The slab was cut from the bulk crystal, with 4 atomic layers. The lowest 2 are held at the bulk's places. Its lattice constants are r²SCAN+rVV10's. The clean slab was relaxed in each semilocal method, also from one random shake, which found nothing lower by over 0.02 eV.", "method": {"r²SCAN+rVV10": "Plane-wave PAW in the DFT code, with a cutoff of 510 eV (the middle of a smooth one), 4 × 4 k-points shifted off Γ, Gaussian smearing of 0.15 eV extrapolated to zero, and a dipole correction. Spin is collinear, with a free moment. Each site and saddle is converged to 0.03 eV/Å on DFT's own forces, and each saddle's DFT curvature along its path is negative or nearly zero, unless a doubt says otherwise. Forces had an SCF tolerance of 1e-6 eV an atom, which is looser than the default. Each energy had the default, and the program's search for lower electronic states.", "rev-vdW-DF2": "Converged in the same way in the same cell, with a cutoff of 420 eV. Its points began at r²SCAN+rVV10's, and it had no search of its own for other sites or paths.", "RPBE": "Converged in the same way in the same cell, with a cutoff of 420 eV. Its points began at r²SCAN+rVV10's, and it had no search of its own for other sites or paths.", "search": "The learned potential PET-OMat-S v1.0.0, corrected to this case's 16 r²SCAN+rVV10 points, proposed the structures. From 6 unlike places it found 1 site and traced 1 path between sites. Exchange with the surface's atoms isn't covered. Every energy here is DFT's, but which sites a saddle joins, and the stability of each point in other directions, rest on that corrected potential.", "left_out": "The energies have no zero-point or thermal part, and no spin–orbit coupling. The cell is neutral, and the surface has no defects but those named."}, "known_errors": ["Against 87 measured barriers on flat faces, mostly of metals, r²SCAN+rVV10's median error is 26% (0.08 eV), more often too high than too low, which misses our mark of 20%. Between cases that share an adatom or a substrate and differ by over 0.1 eV, it has the right order in 169 of 186 pairs, with a mean error of 47% of the mean difference. The measurements have errors too, and those of different laboratories sometimes differ severalfold. Only 9 of them aren't on metals (Ge(001), Si(001), TiO2(110), graphene), and there the median error is 31% (0.09 eV), or 26% in PBEsol.", "Against 26 measured adsorption energies of metal atoms, nearly all on metals, r²SCAN+rVV10's median error is 26% (0.53 eV; always guessing the measured median gives 15%), and it binds too strongly in 21. That misses our mark of 10%.", "A harder search from other starts, begun on another potential, was made for 19 random cases of this sort (4 slower ones, on the less symmetric faces above all, had not ended, and may do worse). It changed 1 of 18 barriers by over 0.03 eV (+0.12 eV), and 3 more had a value in only one of the searches. Rearranged structures are only met by chance, and it met one over 0.1 eV below the usual search's lowest in 4 of those cases. In one its lowest site was 0.1 eV (3%) lower.", "Thicker or wider slabs of this sort weren't tried with an adatom."], "meanings": "An adsorption energy is from the clean slab and the free atom, and is negative where the atom binds. A barrier for hopping is the highest saddle on the lowest route that was found from the adatom's lowest site to a copy of it, less that site's energy. A structure counts as rearranged, and not as a site, if an atom of the slab has left its place, or if the adatom lies over 2 Å below where it would touch the slab from above (by covalent radii).", "energies_eV": {"barrier for hopping, in the easiest direction": {"r²SCAN+rVV10": 0.299, "rev-vdW-DF2": 0.32, "RPBE": 0.34}, "adsorption energy": {"r²SCAN+rVV10": -1.89, "rev-vdW-DF2": -2.207, "RPBE": -1.595}}, "agreement_between_methods": ["The barrier for hopping spans 0.041 eV among these 3 methods, or 13% of their mean size.", "The adsorption energy spans 0.612 eV among these 3 methods, or 32% of their mean size.", "They agree on the sign of each energy that more than one of them gives."], "rates_per_second": {"about": "At 25, 100, 250 and 400 °C, for crossing one copy of that saddle from the site that its barrier counts from, by transition-state theory with no tunnelling or recrossing. Every method takes r²SCAN+rVV10's prefactors, which treat the adatom alone, on a held slab, as a quantum harmonic oscillator. The prefactors haven't been checked against measurements, and an error of 0.1 eV in a barrier changes a rate 49-fold at 25 °C and 5.6-fold at 400 °C.", "hopping, in the easiest direction": {"prefactor": "1.3e12, 1.3e12, 1.3e12, 1.3e12 (from vibrations of 1.8, 1.8 and 6.1 THz at the site, and 3.8 and 4.4 THz across the saddle)", "r²SCAN+rVV10": "1.1e7, 1.2e8, 1.7e9, 7.3e9", "rev-vdW-DF2": "4.9e6, 6.0e7, 1.0e9, 5.1e9", "RPBE": "2.3e6, 3.2e7, 6.7e8, 3.6e9", "fastest_over_slowest": "4.9, 3.6, 2.5, 2"}}, "routes_in_r²SCAN+rVV10": {"barrier for hopping, in the easiest direction": "Routes of this height span the whole plane. On the corrected potential one of them has 1 move, of 3.1 Å, and advances by (3.1, 0.0) Å."}, "sites_and_saddles_in_r²SCAN+rVV10": {"lowest site": {"nearest_neighbours_A": "1 C at 1.99, 2 Ta at 3.06, 2 Ta at 3.07", "height_over_the_clean_slab's_outermost_atom_A": 1.93, "most_displaced_atom_of_the_slab": "Ta, by 0.07 Å", "adatom's_Bader_charge_e": 0.36, "adatom's_Hirshfeld_moment_muB": 4.2, "cell's_moment_muB": 3.63, "change_in_the_work_function_eV": -0.08, "atoms_around_the_adatom_A": "Cr 0.00 0.00 0.00; C 0.00 0.00 -1.99; Ta -1.60 1.60 -2.06; Ta -1.60 -1.61 -2.06; Ta 1.61 1.60 -2.06; Ta 1.61 -1.61 -2.06; C 0.00 3.16 -1.93; C -3.16 0.00 -1.93; C 3.16 0.00 -1.93; C 0.00 -3.16 -1.93; Ta 0.00 0.00 -4.17"}, "saddle of the hop": {"energy_over_the_lowest_site_eV": 0.299, "nearest_neighbours_A": "2 C at 2.47, 1 Ta at 2.71, 1 Ta at 2.72", "height_over_the_clean_slab's_outermost_atom_A": 1.99, "most_displaced_atom_of_the_slab": "C, by 0.09 Å", "adatom's_Bader_charge_e": 0.36, "adatom's_Hirshfeld_moment_muB": 4.56, "cell's_moment_muB": 4.18, "change_in_the_work_function_eV": 0.07, "adatom's_rough_share_of_the_motion_along_the_path": 0.98, "atoms_around_the_adatom_A": "Cr 0.00 0.00 0.00; C -1.56 0.00 -1.91; C 1.57 0.00 -1.91; Ta 0.00 -1.65 -2.16; Ta 0.00 1.65 -2.15; C -1.58 -3.16 -2.00; C 1.58 -3.16 -2.00; C -1.58 3.17 -2.00; C 1.58 3.17 -2.00; Ta -3.14 -1.57 -2.16; Ta -3.14 1.58 -2.16; Ta 3.15 -1.57 -2.16; Ta 3.15 1.58 -2.16"}}, "clean_surface": {"work_function_eV": {"r²SCAN+rVV10": 3.59, "rev-vdW-DF2": 3.88, "RPBE": 3.41}, "top_layer's_d_band_centre_from_the_Fermi_level_eV": {"r²SCAN+rVV10": {"Ta": 0.7}}}, "free_atom": {"moment_muB": {"r²SCAN+rVV10": 6.0, "rev-vdW-DF2": 6.0, "RPBE": 6.0}}, "run_times": ["r²SCAN+rVV10 relaxation of a clean slab (72 atoms): 499 s on 16 vCPUs (AMD EPYC).", "search for sites and paths on the learned potential PET-OMat-S v1.0.0 (73 atoms): 36 s on 8 vCPUs (AMD EPYC).", "r²SCAN+rVV10 single points that steer the search in the DFT code, 5 runs (73 atoms): 153 to 570 s each on 16 vCPUs (AMD EPYC).", "search for sites and paths on the learned potential PET-OMat-S v1.0.0, corrected to the DFT points so far, 5 runs (73 atoms): 40 to 122 s each on 8 vCPUs (AMD EPYC, Intel Xeon).", "r²SCAN+rVV10 points that settle a minimum, and its search for lower states, in the DFT code (73 atoms): 614 s on 16 vCPUs (AMD EPYC).", "r²SCAN+rVV10 points that settle a saddle, and its search for lower states, in the DFT code (73 atoms): 1,606 s on 16 vCPUs (AMD EPYC).", "r²SCAN+rVV10 single point of a clean slab, with the search for lower states, in the DFT code (72 atoms): 464 s on 16 vCPUs (AMD EPYC).", "r²SCAN+rVV10 states of a free atom in the DFT code (1 atoms): 31 s on 8 vCPUs (AMD EPYC).", "r²SCAN+rVV10 single points for the adatom's vibrations in the DFT code, 2 runs (73 atoms): 876 to 895 s each on 16 vCPUs (AMD EPYC).", "rev-vdW-DF2 relaxation of a clean slab, 2 runs (72 atoms): 44 to 298 s each on 16 vCPUs (AMD EPYC).", "rev-vdW-DF2 single point of a clean slab, with the search for lower states, in the DFT code (72 atoms): 289 s on 16 vCPUs (AMD EPYC).", "rev-vdW-DF2 states of a free atom in the DFT code (1 atoms): 19 s on 8 vCPUs (AMD EPYC).", "rev-vdW-DF2 points that settle a minimum, and its search for lower states, in the DFT code (73 atoms): 427 s on 16 vCPUs (AMD EPYC).", "rev-vdW-DF2 points that settle a saddle, and its search for lower states, in the DFT code (73 atoms): 701 s on 16 vCPUs (AMD EPYC).", "RPBE relaxation of a clean slab, 2 runs (72 atoms): 25 to 300 s each on 16 vCPUs (AMD EPYC).", "RPBE single point of a clean slab, with the search for lower states, in the DFT code (72 atoms): 260 s on 16 vCPUs (AMD EPYC).", "RPBE states of a free atom in the DFT code (1 atoms): 10 s on 8 vCPUs (AMD EPYC).", "RPBE points that settle a minimum, and its search for lower states, in the DFT code (73 atoms): 274 s on 16 vCPUs (AMD EPYC).", "RPBE points that settle a saddle, and its search for lower states, in the DFT code (73 atoms): 510 s on 16 vCPUs (AMD EPYC)."]}